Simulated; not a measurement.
{"formula": "Tl3LaCe2Se6", "space_group": "C2/m", "property": "Bader charges", "method": {"name": "r²SCAN+rVV10, with Bader's analysis of the density", "program": "our DFT code", "known_error": "In our tests on over 100 crystals, our DFT code's and VASP's mean charges of an element differed by 0.01 e in the median, and by about 0.3 e at most, in perchlorates, where our DFT code's match a calculation with all the electrons."}, "notes": ["A Bader charge is not an oxidation state: in a salt it's usually smaller, and in an alloy it also counts how the atoms share the space.", "Our own script averages the atoms' charges, and gives any maximum of the density on a bond between two like atoms of a non-metal or metalloid to those atoms.", "The values leave out spin–orbit coupling.", "The remaining notes are on the crystal's structure and ground state.", "r²SCAN leaves the 4f electron of trivalent Ce at the Fermi level, which can make an insulator a metal. A partly filled 4f shell has several states in r²SCAN, and a calculation can end in one that is up to 0.1 eV per atom above the lowest.", "With spin–orbit coupling a gap in r²SCAN+rVV10 is usually too narrow, so it needn't be nearer the real one than the gap without.", "r²SCAN+rVV10 can choose the wrong magnetic order, or give one to a crystal that really has none."], "caution": "The crystal's structure or ground state is in some doubt; see the notes after the results.", "structure": {"cell": {"a": 7.539, "b": 13.059, "c": 8.018, "beta": 108.28}, "sites": [["Tl", "2a", 0, 0, 0], ["Tl", "4g", 0, 0.3337, 0], ["La", "2d", 0, 0.5, 0.5], ["Ce", "4h", 0, 0.1667, 0.5], ["Se", "4i", 0.2349, 0, 0.713], ["Se", "8j", 0.2394, 0.3319, 0.7138]], "relaxed_in": "r²SCAN+rVV10", "starting_structure": "a calculated one from the Alexandria database"}, "values": {"mean_charges_e": {"Tl": 0.56, "La": 1.83, "Ce": 1.79, "Se": -1.18}, "mean_basin_volumes_Å3": {"Tl": 31.9, "La": 22.2, "Ce": 21.5, "Se": 35.6}}, "ground_state": {"method": "r²SCAN+rVV10", "program": "our DFT code", "energy_above_hull_meV_per_atom": 0, "magnetic_order": "antiferromagnetic"}, "notes_on_the_results": {"notes": ["The remaining notes are on the crystal's structure and ground state.", "Beside the open 4f shell of trivalent Ce, the gap in r²SCAN+rVV10 usually opens at the 4f levels, and one of this size was typically a third of HSE06's in our tests."]}, "run_times": {"this_property": ["Our DFT code, r²SCAN+rVV10 single point with Bader charges (12 atoms, 108 k-points, spin-polarised): 75 s on 16 vCPUs (AMD EPYC)."]}}